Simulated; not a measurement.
{"formula": "HfTi4In", "space_group": "Cmmm", "property": "magnetic ordering temperature, exchange couplings and magnons", "method": {"name": "r²SCAN linear response, with a classical Monte Carlo", "program": "The DFT code and UppASD 6.0.2"}, "notes": ["The spins are turned slightly, with all the electrons free to relax, and the energy is mapped on E = −Σ J e·e over pairs of unit vectors, so a positive J favours parallel spins.", "The model leaves out anisotropy, which can hold a collinear order against a small gain.", "The Curie–Weiss temperature is much rougher than an ordering temperature, and can have the wrong sign where couplings compete.", "A coupling's neighbours are the number of such pairs that an atom of its first site has, on average.", "An element's sites are numbered as they come in the structure.", "The values leave out spin–orbit coupling.", "The remaining notes are on the crystal's structure and ground state.", "r²SCAN can give a metal moments that are too large, or that the real one lacks, and can choose the wrong order."], "caution": "Some of these results are doubtful; see the notes after them.", "values": {"neel_temperature_K": null, "mean_field_temperature_K": null, "curie_weiss_temperature_K": -356, "model_keeps_the_order": false, "magnon_bandwidth_meV": null, "mean_spins_with_what_they_induce_μB": {"Ti1": 0.74, "Ti2": 1.01}, "chief_couplings": [{"pair": "Ti1–Ti2", "distance_Å": 2.81, "neighbours": 2, "spins": "parallel", "J_meV": -11.1}, {"pair": "Ti1–Ti2", "distance_Å": 3.04, "neighbours": 4, "spins": "opposed", "J_meV": -10.1}, {"pair": "Ti1–Ti2", "distance_Å": 5.2, "neighbours": 4, "spins": "parallel", "J_meV": 1.4}, {"pair": "Ti1–Ti1", "distance_Å": 2.82, "neighbours": 2, "spins": "opposed", "J_meV": -7.8}, {"pair": "Ti1–Ti1", "distance_Å": 4.32, "neighbours": 1, "spins": "opposed", "J_meV": -6.2}, {"pair": "Ti1–Ti1", "distance_Å": 5.08, "neighbours": 4, "spins": "opposed", "J_meV": 2.8}, {"pair": "Ti2–Ti2", "distance_Å": 2.91, "neighbours": 2, "spins": "opposed", "J_meV": -18.4}, {"pair": "Ti2–Ti2", "distance_Å": 4.17, "neighbours": 1, "spins": "opposed", "J_meV": -2.2}]}, "structure": {"cell": {"a": 4.371, "b": 12.205, "c": 4.227}, "sites": [["Hf", "2a", 0, 0, 0], ["Ti", "4i", 0, 0.3232, 0], ["Ti", "4j", 0, 0.171, 0.5], ["In", "2c", 0.5, 0, 0.5]], "relaxed_in": "r²SCAN", "starting_structure": "a calculated one from the Alexandria database"}, "ground_state": {"method": "r²SCAN", "program": "dft", "energy_above_hull_meV_per_atom": 45, "magnetic_order": "antiferromagnetic"}, "notes_on_the_results": {"notes": ["In this calculation it is a metal.", "All of one atom's couplings add up to: Ti1 +46.7, Ti2 +61.9 meV. In such a sum each counts as positive where it favours this order. The model fades them out between 12 and 24 Å, and each sum is of the faded ones, though the chief couplings are given whole. Couplings that aren't listed change these sums markedly. In the model, parallel spins lie 73 meV per spin above this order, with the structure held.", "Cooled in UppASD, the model ends in a spiral or canted state, 4.5 meV per spin below this order. That gain is 14.3% of the cooled state's energy. In that state the Ti1–Ti2 pairs at 2.81 Å that are parallel in this order have a mean cosine of −0.30, and the Ti1–Ti1 pairs at 2.82 Å that are opposed in this order have a mean cosine of +0.80.", "In a classical Monte Carlo (UppASD) the cooled state orders at 207 K, against 272 K in mean field. Since that state isn't the collinear order that was calculated, neither of its temperatures is given as a value. Couplings from small turns may not hold so far from the calculated order, so they suggest only that turning some spins would lower it. Moments this small change their size as they turn, which the model leaves out, so the temperatures may be wrong by a factor of two or more.", "The response is on a k-mesh of 768 points, with a smearing of 0.1 eV.", "A metal's distant couplings converge slowly. In our test on 142 metals of up to 16 atoms, by the force theorem, a k-mesh 1.5 times as fine, with the couplings faded out by 36 Å, changed the mean-field temperature by a median 1%. It changed those stiffnesses and magnon speeds that we would give as values by a median 3%, and one in ten by over 14%, and it reversed the order's stability against small turns in 9 of the metals.", "The remaining notes are on the crystal's structure and ground state.", "The crystal's relaxation began in space group C2/m with 6 atoms in the primitive cell, and ended within 0.03 Å of the higher symmetry of space group Cmmm."]}, "run_times": {"this_property": ["r²SCAN single point (6 atoms, 144 k-points, spin-polarised, light settings): 14 s on 4 vCPUs (Intel Xeon).", "r²SCAN single point with exchange couplings (6 atoms, 768 k-points, spin-polarised): 16 min on 16 vCPUs (Intel Xeon).", "UppASD, classical Heisenberg Monte Carlo temperature scan with the model's ground state (4 spins and 4,084 couplings per cell, supercells of some thousands of spins): 9.8 min on 4 vCPUs (AMD EPYC).", "Together these used 5.1 vCPU-hours."]}}